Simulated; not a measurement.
{"formula": "Mn2Mo3O8", "space_group": "P6_3mc", "property": "relaxed structure and ground state", "method": {"name": "r²SCAN0", "program": "dft", "in_general": "The crystal is relaxed with density functional theory in a plane-wave PAW code, using r²SCAN0, a hybrid of r²SCAN with a quarter of exact exchange, with spin. DFT starts from a learned potential's guess (PET-MAD or PET-OMat) where that lies near the starting structure, and from the starting structure too where the guess goes far. A few collinear magnetic orders are tried wherever a moment survives, and the relaxation keeps the starting symmetry unless such an order lowers it. All this is at 0 K, for perfectly ordered crystals, without zero-point energy, spin–orbit coupling, a Hubbard U or long-range dispersion forces. Here r²SCAN relaxes each crystal first and searches its magnetic orders. r²SCAN0 then relaxes it again on a coarser k-mesh, and its energy is corrected to the usual mesh by the change that r²SCAN shows between the two. In HSE06, where we tested it, that leaves an error of about 2 meV per atom in an insulator, and up to 20 in a metal. Where both functionals give a crystal no moments and a gap of over 0.15 eV, and r²SCAN shows that the coarser mesh displaces its structure, that is corrected in the same way."}, "caution": "Some of these results are doubtful; see the notes after them.", "values": {"volume_Å3_per_atom": 11.3, "density_g_per_cm3": 5.94, "formation_energy_eV_per_atom": -2.145, "band_gap_eV": 3.65, "least_direct_gap_eV": 3.7, "magnetic_order": "ferrimagnetic", "net_spin_moment_μB_per_formula_unit": 0.0, "largest_atomic_spin_moment_μB": 4.24}, "structure": {"cell": {"a": 5.742, "c": 10.286}, "sites": [["Mn", "2b", "1/3", "2/3", 0], ["Mn", "2b", "1/3", "2/3", 0.4404], ["Mo", "6c", 0.1447, 0.8553, 0.7031], ["O", "2a", 0, 0, 0.066], ["O", "2b", "1/3", "2/3", 0.8034], ["O", "6c", 0.164, 0.836, 0.316], ["O", "6c", 0.4877, 0.5123, 0.5945]], "relaxed_in": "r²SCAN0", "starting_structure": "a measured one from the Crystallography Open Database", "before_relaxation": {"space_group": "P6_3mc", "cell": {"a": 5.8, "c": 10.242}, "sites": [["Mn", "2b", "1/3", "2/3", 0], ["Mn", "2b", "1/3", "2/3", 0.4382], ["Mo", "6c", 0.1459, 0.8541, 0.702], ["O", "2a", 0, 0, 0.0642], ["O", "2b", "1/3", "2/3", 0.8036], ["O", "6c", 0.1646, 0.8354, 0.3166], ["O", "6c", 0.4874, 0.5126, 0.5918]]}}, "measured": ["Measured at an unlisted temperature: a = 5.800 Å and c = 10.242 Å (Abe et al., Journal of Solid State Chemistry, 2009; COD 1563739). The relaxed volume is 1.6% smaller. In the measured cell, the relaxed fractional coordinates put every atom within 0.02 Å of its measured place."], "notes_on_the_results": {"notes": ["Relaxed Mn₂Mo₃O₈: space group P6_3mc, 26 atoms in the primitive cell, 11.30 Å³ per atom, 5.94 g/cm³", "Neighbours: Mn1 has 4 O (1 at 2.02 and 3 at 2.03 Å) [MnO₄ tetrahedron, angles 99 to 119°]. Mn2 has 6 O (3 at 2.12 and 3 at 2.21 Å) [MnO₆ octahedron, angles 74 to 99°]. Mo has 6 O at 1.93 to 2.14 Å and 2 Mo at 2.49 Å [MoO₆ octahedron, uneven bonds, angles 78 to 101°]. O1 has 3 Mo at 2.02 Å. O2 has 1 Mn at 2.02 Å and 3 Mo at 2.14 Å. O3 has 2 Mo at 1.93 Å and 1 Mn at 2.12 Å. O4 has 2 Mn at 2.03 and 2.21 Å and 2 Mo at 2.06 Å. The shortest Mn–Mo distance is 3.29 Å and Mn–Mn 3.37 Å.", "DFT ends in this structure from the starting structure. From a learned potential's guess it ends in another form, which isn't clearly lower. The other start was tried in r²SCAN alone.", "Formation energy: −2.145 eV per atom, from antiferromagnetic δ-Mn (space group Im-3m, not its usual form), bcc Mo (space group Im-3m) and O₂ molecules.", "Magnetism: ferrimagnetic, with no net moment. Spins are opposed in all of the Mn1–Mn2 pairs at 3.37 Å and in all at 4.53 Å. The moments within atomic spheres, whose radii are about 0.4 of each atom's shortest bond and so grow with it, are Mn1 4.08, Mn2 −4.24 μB. r²SCAN searched the magnetic orders from ten collinear starts, and its best with opposed spins was then relaxed in r²SCAN0, as were parallel spins. In r²SCAN0 it lies 13.8 meV per Mn below them. In r²SCAN itself, the best order with opposed spins lies 19.7 meV per Mn below parallel spins.", "r²SCAN had relaxed the crystal to 11.39 Å³ per atom.", "Band gap (r²SCAN0): 3.65 eV, from the top of the valence bands at a point near k = (0.25, 0.25, 0) in the spin of the negative moments to the bottom of the conduction bands at a point near k = (0.43, 0, 0) in the other. At their nearest, the two edges' k-points lie 0.28 Å⁻¹ apart. The least direct gap within one spin is 3.70 eV, at M. On this structure r²SCAN's gap is 1.30 eV, from M to a point near k = (0.43, 0, 0), and its least direct gap within one spin is 1.35 eV. Here k is in the reciprocal axes of the conventional cell."]}, "run_times": {"this_calculation": ["r²SCAN single point, 25 runs (26 atoms, spin-polarised): from 12 s (32 k-points, light settings) to 31 s (48 k-points) on 4 vCPUs (AMD EPYC), summing to 8.2 min.", "r²SCAN single point, 36 runs (spin-polarised): from 9 s (26 atoms, 75 k-points, light settings) to 58 s (52 atoms, 54 k-points, light settings) on 16 vCPUs, summing to 16 min.", "r²SCAN relaxation, 11 runs (spin-polarised): from 14 s (26 atoms, 75 k-points, 7 steps) to 1.9 min (52 atoms, 45 k-points, 13 steps) on 16 vCPUs, summing to 9.2 min.", "r²SCAN0 single point, 2 runs (26 atoms, 32 k-points, spin-polarised): 66 s to 1.7 min each on 16 vCPUs (AMD EPYC).", "PBEsol+U single point, 2 runs (26 atoms, 18 k-points, spin-polarised): 12 s each on 4 vCPUs (AMD EPYC).", "r²SCAN0 single point, 2 runs (26 atoms, 32 k-points, spin-polarised): 2.1 to 2.2 min each on 16 vCPUs (AMD EPYC).", "r²SCAN0 relaxation, 2 runs (26 atoms, 32 k-points, spin-polarised, 7 steps): 3.1 to 4.4 min each on 16 vCPUs (AMD EPYC).", "r²SCAN single point with band energies, 2 runs (26 atoms, 196 k-points, spin-polarised): 23 s (bands at 17 k-points) and 28 s (bands at 40 k-points) on 16 vCPUs (AMD EPYC).", "r²SCAN0 single point with band energies (26 atoms, 32 k-points, bands at 1 k-point, spin-polarised): 97 s on 16 vCPUs (AMD EPYC).", "Together these used 12 vCPU-hours."]}}